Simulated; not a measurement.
{"formula": "Co6NiPd", "space_group": "C2/m", "property": "magnetic ground state among collinear orders", "method": {"name": "r²SCAN", "program": "dft", "known_error": "On metals of V to Ni other than oxides and halides in our tests, it told rightly whether a magnet has a net moment or is an antiferromagnet in 82 of 96, made strong magnets' net moments 14% too large on average, and gave moments to 13 of 22 that have no magnetic order. Its competing phases and elements may have used any of our builds. Put on one zero, their energies agreed within 0.13 meV per atom in nine of ten, but about one magnetic run in fifty ended in another state."}, "notes": ["The moments are spins alone, and a site's is that within a sphere whose radius is about 0.4 of its atom's shortest bond.", "A label such as Co1 counts that element's sites, in the structure's order.", "Moments that are too large can reverse the polarisation's sign, as they do in iron.", "r²SCAN puts the magnetic metals Cr, Fe and Co too low in energy beside many of their compounds, so one that has been made can seem unstable, most of all where that element is among its competing phases.", "In our tests r²SCAN made most magnetic metals' net moments too large, a few by over half. A weak moment can be several times too large, and even a large one may not be real."], "caution": "Some of these results are doubtful; see the notes after them.", "values": {"magnetic_order": "ferromagnetic", "kind_of_order_is_decided_in_this_method": true, "net_moment_μB_per_formula_unit": 12.35, "magnetisation_T": 1.58, "site_moments_μB": {"Co1": 2.08, "Co2": 2.04, "Co3": 1.97, "Ni": 0.71, "Pd": 0.28}, "spin_polarisation_at_fermi_level_percent": -58, "list_of_orders": [{"order": "parallel spins", "energy_meV_per_magnetic_atom": 0}, {"order": "spins opposed in none of the Co2–Co3 pairs at 2.43 Å, none of the Co2–Co2 pairs at 2.47 Å, none of the Co2–Co3 pairs at 2.47 Å and all of the Co1–Co3 pairs at 2.63 Å", "energy_meV_per_magnetic_atom": 76}, {"order": "spins opposed in all of the Co2–Co3 pairs at 2.43 Å, all of the Co2–Co2 pairs at 2.47 Å, none of the Co2–Co3 pairs at 2.47 Å and none of the Co1–Co3 pairs at 2.63 Å (no moment on Ni)", "energy_meV_per_magnetic_atom": 131}]}, "structure": {"cell": {"a": 7.909, "b": 3.586, "c": 7.182, "beta": 116.82}, "sites": [["Co", "4i", 0.2444, 0, 0.3619], ["Co", "4i", 0.2541, 0, 0.8841], ["Co", "4i", 0.4976, 0, 0.7576], ["Ni", "2a", 0, 0, 0], ["Pd", "2c", 0, 0, 0.5]], "relaxed_in": "r²SCAN", "starting_structure": "a calculated one from the Alexandria database"}, "ground_state": {"method": "r²SCAN", "program": "dft", "energy_above_hull_meV_per_atom": 48}, "notes_on_the_results": {"notes": ["By their coarse meshes of k-points, the list's energies can be several meV off.", "The polarisation is averaged over about 0.1 eV, and is negative since it favours the minority spin.", "This is the lowest state found from 37 collinear starts. The list's distances and energies, per Co or Ni atom, are from rougher runs with fewer k-points, on the structure relaxed from parallel spins. With the two compared states relaxed and with the full k-points, the best other state of short period (spins opposed in all of the Co2–Co3 pairs at 2.43 Å, all of Co2–Co2 at 2.47 Å, none of Co2–Co3 at 2.47 Å and all of Co1–Co3 at 2.63 Å) lies 188 meV per Co or Ni atom higher. An order that turns over less often, as with two layers up and two down, or unevenly, as with one spin in four, lies closer to parallel spins, at +66 meV per Co or Ni atom with the full k-points, but isn't counted as the best other state. At least one more order whose period is longer than the shortest in its direction lies closer too, and isn't counted either. The list leaves out further states, from +177 up."]}}